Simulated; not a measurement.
{"material": "amorphous Hf₀.₇Si₀.₃O₂ on InGaSb₂", "family": "amorphous insulators on silicon, germanium and other cubic channels", "design": {"channel": "InGaSb2", "host": "Hf", "guest": "Si", "share": 0.3, "nitrogen": 0}, "what": "one periodic stack of amorphous Hf₀.₇Si₀.₃O₂ and InGaSb₂(001), with two interfaces", "formula": "Ga24Hf40In24O126Sb40Si17", "method": "A stack is periodic, with two abrupt interfaces on InGaSb₂(001), and has no native oxide, interlayer, hydrogen or fixed charge. Both of the channel's faces end in Ga and In. The insulator has just enough extra anions to take the electrons of the faces' cut bonds. The channel is an unstrained, ordered cell of eight atoms, and not a random alloy. The insulator was melted and quenched between the faces by the learned potential PET-MAD, with every mass set to 25 u, under restraints that keep the channel whole, its back bonds free of anions, the anions apart and the film unpolarised. Then r²SCAN relaxed it for up to about eight steps at one k-point, with the channel's inner planes held, and lined up the two sides by the potentials at their atoms. The insulator's edges are medians over 6 cells of the glass alone, which PET-MAD quenched and r²SCAN relaxed. They are from PBE0 with 1/ε∞ of exact exchange, in one snapshot of PET-MAD's zero-point and 300 K vibrations. The channel's edges are HSE06's at r²SCAN's lattice, with the valence edge raised as spin–orbit coupling raises r²SCAN's. The code is our DFT code, but for the channel's lattice and spin–orbit shift and the glass's ε∞, which are VASP's.", "check_against_measurements": {"summary": "This method failed its check, against internal photoemission from one group on 12 channels and photoemission from seven groups on silicon. Between channels, a change in the insulator's conduction edge over the channel's valence edge was 0.68 eV off (root mean square), where 0.5 was allowed and predicting no change gives 0.70. A change of insulator was 0.69 eV off for electrons, against 0.64, and 0.87 for holes, against 0.92. Without silica, both were about twice as far off as predicting no change. Against internal photoemission, the conduction edges of insulators other than silica lay 0.5 eV too low on silicon, on average, and 0.5 eV too high on germanium. Barriers for holes were 0.7 eV too high on average, and Al₂O₃'s and HfO₂'s on silicon 0.9 to 2.3 eV too high. Nine of the alloy channels weren't compared, SiGe among them. The channel's gap, which the barrier for electrons subtracts, is unchecked, as are the density, the permittivity and the bonds.", "properties": {}}, "caveats": ["The potential feels no long-range field, and it sets where the ions near the interface end up, and so the interface's dipole. Melting eight pairs again in r²SCAN moved their mean barriers by up to 0.7 eV, and the standard errors leave that out.", "A stack has a gap if r²SCAN gives it over 0.3 eV at its one k-point. The others are averaged in, and the mean is unsound if they are the majority.", "By our own rule, a cell is partly crystallised if its cations' strongest Bragg peak is over half a perfect crystal's. Glassy ones have 0.15 to 0.4 of it, and some lie between.", "The hybrid's gaps of these glasses can miss those of real films by about 2 eV either way. Silica's is 9.9 eV against a measured 8.9 (Afanas'ev and Stesmans, 2000)."], "caution": "Some of these results are doubtful; see the notes after them.", "this_stack": {"electron_barrier_ev": 3.406, "hole_barrier_ev": 3.374, "r2scan_gap_at_one_k_point_ev": 0.903}, "mean_of_all_stacks": {"electron_barrier_ev": 3.314, "hole_barrier_ev": 3.467, "percent_with_a_gap": 90.0}, "partly_crystallised": false, "strongest_bragg_peak_of_the_cations": 0.172, "mean_atom_of_the_channel_faces": {"bonds_to_insulator_anions": 2.062, "bonds_to_insulator_cations": 0.25, "bonds_along_the_face": 0.0, "share_with_under_four_bonds": 0.188}, "largest_force_left_ev_angstrom": 0.17, "quench_ps": 13.8, "structure_from_learned_potential": {"lattice_angstrom": [[12.697, 0.0, 0.0], [0.0, 12.697, 0.0], [0.0, 0.0, 33.539]], "sites_fractional": [["Ga", 0.0635, 0.0213, 0.483], ["In", 0.2472, 0.2568, 0.4797], ["Ga", 0.0255, 0.5277, 0.4762], ["In", 0.2489, 0.7131, 0.4623], ["Ga", 0.4817, 0.0057, 0.4542], ["In", 0.7589, 0.2766, 0.4708], ["Ga", 0.5358, 0.5552, 0.4924], ["In", 0.7356, 0.7632, 0.4774], ["Sb", 0.1152, 0.3789, 0.4294], ["Sb", 0.3646, 0.145, 0.4199], ["Sb", 0.1208, 0.8731, 0.428], ["Sb", 0.4117, 0.6133, 0.4242], ["Sb", 0.6087, 0.3894, 0.4278], ["Sb", 0.9029, 0.1265, 0.4368], ["Sb", 0.6183, 0.8764, 0.42], ["Sb", 0.8843, 0.6368, 0.4308], ["Ga", 0.0012, 0.2513, 0.3811], ["In", 0.2459, 0.9973, 0.3776], ["Ga", 0.9975, 0.7531, 0.3798], ["In", 0.2542, 0.5002, 0.3805], ["Ga", 0.5068, 0.2574, 0.3783], ["In", 0.7628, 0.0108, 0.3813], ["Ga", 0.5004, 0.7496, 0.3761], ["In", 0.7539, 0.5027, 0.3809], ["Sb", 0.1164, 0.125, 0.3313], ["Sb", 0.3836, 0.375, 0.3313], ["Sb", 0.1164, 0.625, 0.3313], ["Sb", 0.3836, 0.875, 0.3313], ["Sb", 0.6164, 0.125, 0.3313], ["Sb", 0.8836, 0.375, 0.3313], ["Sb", 0.6164, 0.625, 0.3313], ["Sb", 0.8836, 0.875, 0.3313], ["Ga", 0.0, 0.0, 0.2839], ["In", 0.25, 0.25, 0.2839], ["Ga", 0.0, 0.5, 0.2839], ["In", 0.25, 0.75, 0.2839], ["Ga", 0.5, 0.0, 0.2839], ["In", 0.75, 0.25, 0.2839], ["Ga", 0.5, 0.5, 0.2839], ["In", 0.75, 0.75, 0.2839], ["Sb", 0.1164, 0.375, 0.2366], ["Sb", 0.3836, 0.125, 0.2366], ["Sb", 0.1164, 0.875, 0.2366], ["Sb", 0.3836, 0.625, 0.2366], ["Sb", 0.6164, 0.375, 0.2366], ["Sb", 0.8836, 0.125, 0.2366], ["Sb", 0.6164, 0.875, 0.2366], ["Sb", 0.8836, 0.625, 0.2366], ["Ga", 0.0, 0.25, 0.1893], ["In", 0.25, 0.0, 0.1893], ["Ga", 0.0, 0.75, 0.1893], ["In", 0.25, 0.5, 0.1893], ["Ga", 0.5, 0.25, 0.1893], ["In", 0.75, 0.0, 0.1893], ["Ga", 0.5, 0.75, 0.1893], ["In", 0.75, 0.5, 0.1893], ["Sb", 0.1164, 0.125, 0.142], ["Sb", 0.3836, 0.375, 0.142], ["Sb", 0.1164, 0.625, 0.142], ["Sb", 0.3836, 0.875, 0.142], ["Sb", 0.6164, 0.125, 0.142], ["Sb", 0.8836, 0.375, 0.142], ["Sb", 0.6164, 0.625, 0.142], ["Sb", 0.8836, 0.875, 0.142], ["Ga", 0.998, 0.0019, 0.0949], ["In", 0.2474, 0.2549, 0.093], ["Ga", 0.9962, 0.5001, 0.0944], ["In", 0.2406, 0.762, 0.0946], ["Ga", 0.4929, 0.0032, 0.095], ["In", 0.7493, 0.2536, 0.0952], ["Ga", 0.4985, 0.5014, 0.0974], ["In", 0.7526, 0.7475, 0.0918], ["Sb", 0.1051, 0.3765, 0.0447], ["Sb", 0.3827, 0.1299, 0.0455], ["Sb", 0.125, 0.9004, 0.045], ["Sb", 0.3769, 0.6271, 0.051], ["Sb", 0.6228, 0.3926, 0.0517], ["Sb", 0.875, 0.1216, 0.0498], ["Sb", 0.6205, 0.8906, 0.0481], ["Sb", 0.8914, 0.624, 0.0438], ["Ga", 0.9875, 0.2397, 0.9987], ["In", 0.2014, 0.0812, 0.9944], ["Ga", 0.9926, 0.7835, 0.0034], ["In", 0.2195, 0.535, 0.0046], ["Ga", 0.5349, 0.2429, 0.0084], ["In", 0.7405, 0.0168, 0.9931], ["Ga", 0.4693, 0.7856, 0.0147], ["In", 0.7459, 0.5074, 0.9955], ["Hf", 0.8611, 0.9172, 0.7139], ["O", 0.5125, 0.3487, 0.5858], ["O", 0.8362, 0.4539, 0.5881], ["O", 0.5613, 0.4259, 0.5195], ["O", 0.2525, 0.9836, 0.9484], ["O", 0.1655, 0.2483, 0.6537], ["O", 0.422, 0.1684, 0.7569], ["O", 0.6242, 0.4045, 0.7408], ["Si", 0.5306, 0.264, 0.8793], ["Hf", 0.976, 0.9402, 0.8477], ["Si", 0.8923, 0.41, 0.5474], ["O", 0.3425, 0.5803, 0.7228], ["O", 0.4078, 0.9513, 0.908], ["O", 0.5572, 0.7759, 0.6957], ["O", 0.611, 0.6603, 0.6295], ["O", 0.0598, 0.8203, 0.8659], ["O", 0.8397, 0.2395, 0.8903], ["O", 0.4761, 0.4703, 0.6713], ["O", 0.7896, 0.7829, 0.5375], ["O", 0.1704, 0.4451, 0.7108], ["O", 0.1605, 0.5829, 0.8777], ["O", 0.9083, 0.5791, 0.6595], ["Hf", 0.3186, 0.4481, 0.6884], ["Hf", 0.0259, 0.2511, 0.8274], ["O", 0.1482, 0.5964, 0.4942], ["O", 0.3646, 0.5193, 0.5954], ["O", 0.2103, 0.066, 0.8661], ["O", 0.2532, 0.7771, 0.5201], ["O", 0.5022, 0.3845, 0.8951], ["O", 0.1773, 0.1183, 0.5024], ["O", 0.7149, 0.6718, 0.7794], ["Hf", 0.9613, 0.1383, 0.9146], ["O", 0.1148, 0.4245, 0.5989], ["O", 0.0426, 0.2625, 0.8876], ["O", 0.6243, 0.6645, 0.5061], ["Hf", 0.2176, 0.4748, 0.8313], ["O", 0.7494, 0.0791, 0.8365], ["O", 0.7029, 0.5699, 0.6888], ["O", 0.8364, 0.111, 0.9519], ["Hf", 0.1873, 0.605, 0.7422], ["Hf", 0.9224, 0.7436, 0.575], ["O", 0.358, 0.4001, 0.8147], ["Hf", 0.4097, 0.4325, 0.548], ["O", 0.2587, 0.7974, 0.915], ["O", 0.0625, 0.6278, 0.7019], ["Hf", 0.7433, 0.2413, 0.9442], ["O", 0.5764, 0.2843, 0.8353], ["Hf", 0.6648, 0.3919, 0.5669], ["O", 0.0441, 0.1624, 0.7766], ["Si", 0.9025, 0.1062, 0.6707], ["Hf", 0.6121, 0.4658, 0.8594], ["Si", 0.1849, 0.4994, 0.9196], ["O", 0.8946, 0.1685, 0.6263], ["O", 0.9478, 0.9866, 0.6719], ["O", 0.9582, 0.3064, 0.5594], ["O", 0.559, 0.0297, 0.795], ["O", 0.6254, 0.2504, 0.6871], ["Hf", 0.7667, 0.7281, 0.8351], ["Hf", 0.1473, 0.6724, 0.5475], ["O", 0.1708, 0.3238, 0.812], ["O", 0.8389, 0.8736, 0.8306], ["O", 0.7226, 0.923, 0.943], ["O", 0.2973, 0.5822, 0.7969], ["O", 0.2713, 0.9982, 0.5622], ["O", 0.9848, 0.1018, 0.8528], ["O", 0.2924, 0.9147, 0.8209], ["Hf", 0.5299, 0.331, 0.6441], ["O", 0.983, 0.362, 0.7553], ["Hf", 0.1245, 0.7264, 0.9071], ["O", 0.1019, 0.9803, 0.8054], ["O", 0.0294, 0.7553, 0.532], ["O", 0.5079, 0.0423, 0.5663], ["O", 0.8946, 0.7665, 0.7031], ["Si", 0.5388, 0.1127, 0.7595], ["O", 0.8778, 0.8693, 0.9934], ["O", 0.1787, 0.6081, 0.9496], ["O", 0.7867, 0.3747, 0.5204], ["O", 0.122, 0.1575, 0.5794], ["O", 0.3557, 0.9436, 0.7364], ["O", 0.9426, 0.9704, 0.9061], ["O", 0.9449, 0.9756, 0.7588], ["O", 0.7136, 0.6251, 0.9544], ["Hf", 0.9484, 0.523, 0.7966], ["O", 0.8938, 0.6418, 0.8248], ["O", 0.3105, 0.3369, 0.5247], ["O", 0.2347, 0.5649, 0.65], ["O", 0.2672, 0.7069, 0.5893], ["O", 0.3774, 0.3862, 0.7413], ["Hf", 0.7116, 0.537, 0.7463], ["O", 0.7259, 0.2491, 0.5837], ["Hf", 0.3077, 0.276, 0.7799], ["Hf", 0.0711, 0.5245, 0.6411], ["O", 0.6555, 0.9293, 0.5281], ["Si", 0.6648, 0.2889, 0.7303], ["Si", 0.2214, 0.0183, 0.8218], ["O", 0.8646, 0.5305, 0.9113], ["O", 0.742, 0.3929, 0.8577], ["O", 0.6622, 0.4145, 0.6313], ["O", 0.2658, 0.4391, 0.9569], ["Hf", 0.355, 0.33, 0.9306], ["Si", 0.3224, 0.6215, 0.6188], ["O", 0.8091, 0.4388, 0.7816], ["Si", 0.0546, 0.0422, 0.7635], ["O", 0.4197, 0.2036, 0.8857], ["O", 0.2622, 0.1126, 0.7934], ["O", 0.0476, 0.6402, 0.5974], ["O", 0.2796, 0.1953, 0.9434], ["Hf", 0.3228, 0.0826, 0.9049], ["O", 0.5621, 0.0549, 0.7183], ["O", 0.6889, 0.6055, 0.8735], ["Si", 0.55, 0.9981, 0.5247], ["O", 0.6313, 0.2047, 0.7648], ["Hf", 0.4276, 0.5137, 0.7739], ["O", 0.5626, 0.0845, 0.4894], ["O", 0.64, 0.8236, 0.8186], ["O", 0.5187, 0.1695, 0.6349], ["Si", 0.9335, 0.6436, 0.7012], ["O", 0.5557, 0.6044, 0.7408], ["Hf", 0.3591, 0.8511, 0.5546], ["O", 0.7937, 0.2883, 0.7291], ["Hf", 0.735, 0.232, 0.8439], ["Hf", 0.6989, 0.9617, 0.8041], ["Hf", 0.3256, 0.8313, 0.7731], ["O", 0.3812, 0.8936, 0.6129], ["O", 0.4599, 0.31, 0.9701], ["O", 0.8633, 0.2519, 0.8045], ["O", 0.2588, 0.423, 0.8874], ["Hf", 0.5377, 0.6157, 0.679], ["O", 0.0695, 0.9859, 0.5356], ["O", 0.4941, 0.7678, 0.5708], ["O", 0.9598, 0.4984, 0.5238], ["O", 0.9167, 0.2977, 0.9547], ["O", 0.8288, 0.0781, 0.5545], ["O", 0.7867, 0.0738, 0.6919], ["O", 0.5554, 0.5136, 0.8099], ["O", 0.72, 0.3871, 0.9564], ["O", 0.7978, 0.675, 0.5993], ["O", 0.0133, 0.7639, 0.948], ["O", 0.4589, 0.7591, 0.7794], ["Hf", 0.7656, 0.9367, 0.5731], ["Hf", 0.0781, 0.3007, 0.7075], ["Hf", 0.5201, 0.8205, 0.632], ["O", 0.3184, 0.105, 0.6695], ["Hf", 0.8565, 0.8602, 0.935], ["O", 0.725, 0.0567, 0.6159], ["O", 0.5318, 0.9726, 0.648], ["Hf", 0.0525, 0.2825, 0.6059], ["O", 0.3612, 0.3119, 0.6595], ["O", 0.978, 0.1827, 0.6963], ["Si", 0.1648, 0.066, 0.5496], ["O", 0.4039, 0.5601, 0.5138], ["O", 0.9778, 0.4125, 0.8407], ["O", 0.6336, 0.2098, 0.8998], ["O", 0.6492, 0.1701, 0.9864], ["O", 0.4475, 0.9245, 0.5077], ["O", 0.0703, 0.446, 0.9264], ["O", 0.411, 0.6822, 0.6463], ["Si", 0.7963, 0.1488, 0.5923], ["Hf", 0.4147, 0.0552, 0.6119], ["O", 0.0623, 0.1401, 0.9667], ["O", 0.2044, 0.7533, 0.7528], ["O", 0.8989, 0.88, 0.5959], ["O", 0.1423, 0.0226, 0.7301], ["O", 0.3236, 0.1832, 0.6012], ["O", 0.6607, 0.5484, 0.5726], ["Hf", 0.6277, 0.0873, 0.6664], ["Hf", 0.2878, 0.0785, 0.7274], ["Si", 0.286, 0.2138, 0.6448], ["Hf", 0.7549, 0.5489, 0.6296], ["Si", 0.8631, 0.3287, 0.7657], ["Hf", 0.942, 0.3929, 0.9032], ["O", 0.389, 0.8343, 0.9756], ["O", 0.2207, 0.2395, 0.7317], ["O", 0.8841, 0.5805, 0.7397], ["O", 0.8144, 0.7357, 0.8978], ["O", 0.0116, 0.3783, 0.6606], ["Hf", 0.5972, 0.7664, 0.7553], ["O", 0.1036, 0.5431, 0.7888], ["Si", 0.7726, 0.617, 0.9125], ["O", 0.7224, 0.8968, 0.7482], ["Hf", 0.6508, 0.7049, 0.5673], ["Si", 0.3314, 0.8825, 0.9373], ["O", 0.6614, 0.8458, 0.6043]]}, "structure_after_r2scan": {"lattice_angstrom": [[12.697, 0.0, 0.0], [0.0, 12.697, 0.0], [0.0, 0.0, 33.539]], "sites_fractional": [["Ga", 0.0693, 0.0045, 0.4835], ["In", 0.2434, 0.2402, 0.4797], ["Ga", 0.018, 0.5191, 0.4749], ["In", 0.242, 0.7066, 0.4643], ["Ga", 0.5007, 0.0156, 0.4435], ["In", 0.7719, 0.2731, 0.4678], ["Ga", 0.5247, 0.5464, 0.4927], ["In", 0.7162, 0.7632, 0.4819], ["Sb", 0.1133, 0.3697, 0.43], ["Sb", 0.3688, 0.1499, 0.4174], ["Sb", 0.1214, 0.8653, 0.4269], ["Sb", 0.4081, 0.615, 0.4255], ["Sb", 0.6115, 0.3815, 0.4287], ["Sb", 0.9104, 0.121, 0.4363], ["Sb", 0.6226, 0.8682, 0.4166], ["Sb", 0.8775, 0.6392, 0.4338], ["Ga", 0.0015, 0.2494, 0.3799], ["In", 0.2466, 0.9966, 0.3781], ["Ga", 0.9922, 0.7476, 0.38], ["In", 0.2521, 0.4963, 0.3817], ["Ga", 0.5118, 0.2612, 0.376], ["In", 0.7661, 0.0124, 0.3808], ["Ga", 0.4951, 0.7453, 0.3748], ["In", 0.7545, 0.5026, 0.3821], ["Sb", 0.1164, 0.125, 0.3313], ["Sb", 0.3836, 0.375, 0.3313], ["Sb", 0.1164, 0.625, 0.3313], ["Sb", 0.3836, 0.875, 0.3313], ["Sb", 0.6164, 0.125, 0.3313], ["Sb", 0.8836, 0.375, 0.3313], ["Sb", 0.6164, 0.625, 0.3313], ["Sb", 0.8836, 0.875, 0.3313], ["Ga", 0.0, 0.0, 0.2839], ["In", 0.25, 0.25, 0.2839], ["Ga", 0.0, 0.5, 0.2839], ["In", 0.25, 0.75, 0.2839], ["Ga", 0.5, 0.0, 0.2839], ["In", 0.75, 0.25, 0.2839], ["Ga", 0.5, 0.5, 0.2839], ["In", 0.75, 0.75, 0.2839], ["Sb", 0.1164, 0.375, 0.2366], ["Sb", 0.3836, 0.125, 0.2366], ["Sb", 0.1164, 0.875, 0.2366], ["Sb", 0.3836, 0.625, 0.2366], ["Sb", 0.6164, 0.375, 0.2366], ["Sb", 0.8836, 0.125, 0.2366], ["Sb", 0.6164, 0.875, 0.2366], ["Sb", 0.8836, 0.625, 0.2366], ["Ga", 0.0, 0.25, 0.1893], ["In", 0.25, 0.0, 0.1893], ["Ga", 0.0, 0.75, 0.1893], ["In", 0.25, 0.5, 0.1893], ["Ga", 0.5, 0.25, 0.1893], ["In", 0.75, 0.0, 0.1893], ["Ga", 0.5, 0.75, 0.1893], ["In", 0.75, 0.5, 0.1893], ["Sb", 0.1164, 0.125, 0.142], ["Sb", 0.3836, 0.375, 0.142], ["Sb", 0.1164, 0.625, 0.142], ["Sb", 0.3836, 0.875, 0.142], ["Sb", 0.6164, 0.125, 0.142], ["Sb", 0.8836, 0.375, 0.142], ["Sb", 0.6164, 0.625, 0.142], ["Sb", 0.8836, 0.875, 0.142], ["Ga", 0.9966, 0.0016, 0.0949], ["In", 0.2494, 0.2518, 0.0926], ["Ga", 0.9968, 0.4977, 0.0938], ["In", 0.2433, 0.7598, 0.0942], ["Ga", 0.4933, 0.0021, 0.0949], ["In", 0.7499, 0.2527, 0.095], ["Ga", 0.5002, 0.5004, 0.0968], ["In", 0.7549, 0.744, 0.091], ["Sb", 0.0981, 0.364, 0.0438], ["Sb", 0.3758, 0.1198, 0.0442], ["Sb", 0.1188, 0.896, 0.0448], ["Sb", 0.3746, 0.6176, 0.0498], ["Sb", 0.6204, 0.3857, 0.0491], ["Sb", 0.8666, 0.1134, 0.0483], ["Sb", 0.6194, 0.8879, 0.0473], ["Sb", 0.8847, 0.6102, 0.0419], ["Ga", 0.9676, 0.2346, 0.9959], ["In", 0.1829, 0.0773, 0.9933], ["Ga", 0.9864, 0.7713, 0.0054], ["In", 0.2194, 0.5159, 0.0049], ["Ga", 0.5247, 0.2352, 0.009], ["In", 0.7286, 0.0159, 0.9901], ["Ga", 0.4646, 0.7803, 0.0176], ["In", 0.7397, 0.4863, 0.9875], ["Hf", 0.8596, 0.8927, 0.7108], ["O", 0.5115, 0.3243, 0.5829], ["O", 0.849, 0.4334, 0.59], ["O", 0.5566, 0.4158, 0.5188], ["O", 0.2292, 0.966, 0.9499], ["O", 0.1656, 0.2255, 0.653], ["O", 0.4198, 0.1416, 0.7577], ["O", 0.6209, 0.3799, 0.7457], ["Si", 0.5165, 0.2292, 0.875], ["Hf", 0.9734, 0.916, 0.848], ["Si", 0.8974, 0.3939, 0.5475], ["O", 0.3451, 0.5511, 0.7247], ["O", 0.3922, 0.933, 0.913], ["O", 0.5564, 0.7473, 0.6966], ["O", 0.6091, 0.6302, 0.6306], ["O", 0.0603, 0.8007, 0.8673], ["O", 0.8283, 0.2309, 0.8878], ["O", 0.4768, 0.4415, 0.6724], ["O", 0.7859, 0.7598, 0.5402], ["O", 0.1715, 0.4177, 0.7127], ["O", 0.157, 0.5611, 0.879], ["O", 0.909, 0.5528, 0.6605], ["Hf", 0.3212, 0.4163, 0.6918], ["Hf", 0.018, 0.227, 0.826], ["O", 0.1442, 0.5818, 0.4919], ["O", 0.3677, 0.4915, 0.598], ["O", 0.1981, 0.0405, 0.8654], ["O", 0.2393, 0.7567, 0.5234], ["O", 0.4871, 0.35, 0.8895], ["O", 0.1836, 0.0974, 0.503], ["O", 0.7153, 0.6459, 0.7793], ["Hf", 0.9451, 0.1155, 0.9114], ["O", 0.1145, 0.4054, 0.5977], ["O", 0.0302, 0.2391, 0.8873], ["O", 0.6162, 0.6513, 0.5085], ["Hf", 0.212, 0.4484, 0.8315], ["O", 0.7486, 0.0529, 0.8355], ["O", 0.7013, 0.5367, 0.689], ["O", 0.8213, 0.1095, 0.9487], ["Hf", 0.19, 0.5783, 0.7425], ["Hf", 0.9184, 0.7244, 0.5776], ["O", 0.3504, 0.3723, 0.8159], ["Hf", 0.4067, 0.4137, 0.548], ["O", 0.2508, 0.7748, 0.9214], ["O", 0.0643, 0.6024, 0.7022], ["Hf", 0.7284, 0.2433, 0.9399], ["O", 0.5536, 0.2126, 0.8304], ["Hf", 0.6617, 0.3704, 0.5646], ["O", 0.0398, 0.1379, 0.7755], ["Si", 0.899, 0.0842, 0.6685], ["Hf", 0.6066, 0.4543, 0.8706], ["Si", 0.1812, 0.4787, 0.9202], ["O", 0.8904, 0.1455, 0.6239], ["O", 0.9445, 0.9646, 0.6694], ["O", 0.9626, 0.2873, 0.5566], ["O", 0.5595, 0.9997, 0.7927], ["O", 0.6185, 0.2319, 0.6873], ["Hf", 0.7691, 0.7064, 0.8335], ["Hf", 0.1398, 0.6457, 0.5476], ["O", 0.1643, 0.2972, 0.812], ["O", 0.8418, 0.8504, 0.8265], ["O", 0.7176, 0.9115, 0.9425], ["O", 0.2944, 0.556, 0.7981], ["O", 0.2731, 0.977, 0.5654], ["O", 0.9768, 0.0785, 0.8507], ["O", 0.2858, 0.8888, 0.8213], ["Hf", 0.5274, 0.307, 0.6416], ["O", 0.9818, 0.3354, 0.7549], ["Hf", 0.1178, 0.7056, 0.9099], ["O", 0.0958, 0.955, 0.8041], ["O", 0.0212, 0.7288, 0.5329], ["O", 0.5087, 0.0033, 0.5668], ["O", 0.8976, 0.7424, 0.7016], ["Si", 0.5376, 0.0883, 0.7595], ["O", 0.8736, 0.8593, 0.995], ["O", 0.1656, 0.5857, 0.9512], ["O", 0.7908, 0.3649, 0.5199], ["O", 0.1222, 0.1379, 0.5789], ["O", 0.3527, 0.9161, 0.7363], ["O", 0.9328, 0.9504, 0.906], ["O", 0.9415, 0.9532, 0.7552], ["O", 0.7347, 0.6249, 0.9543], ["Hf", 0.9482, 0.501, 0.796], ["O", 0.8963, 0.6212, 0.8237], ["O", 0.3064, 0.3203, 0.5246], ["O", 0.2342, 0.5365, 0.6519], ["O", 0.2658, 0.6749, 0.5902], ["O", 0.3808, 0.3582, 0.7438], ["Hf", 0.7134, 0.5115, 0.7464], ["O", 0.7278, 0.2284, 0.5794], ["Hf", 0.3049, 0.2487, 0.7807], ["Hf", 0.0708, 0.5025, 0.6412], ["O", 0.6487, 0.8953, 0.5242], ["Si", 0.661, 0.2671, 0.7305], ["Si", 0.2146, 0.9924, 0.8214], ["O", 0.8709, 0.5164, 0.9083], ["O", 0.7038, 0.3647, 0.8476], ["O", 0.6614, 0.3881, 0.6285], ["O", 0.2706, 0.4276, 0.9554], ["Hf", 0.3494, 0.3079, 0.9291], ["Si", 0.3215, 0.5927, 0.621], ["O", 0.8111, 0.4166, 0.7815], ["Si", 0.0511, 0.0177, 0.762], ["O", 0.4071, 0.1723, 0.8878], ["O", 0.2581, 0.0852, 0.7929], ["O", 0.0449, 0.6202, 0.5995], ["O", 0.2664, 0.1773, 0.9449], ["Hf", 0.3046, 0.0602, 0.9067], ["O", 0.5568, 0.0358, 0.717], ["O", 0.6963, 0.5921, 0.8744], ["Si", 0.5343, 0.9556, 0.5236], ["O", 0.6354, 0.1768, 0.7638], ["Hf", 0.4279, 0.488, 0.7784], ["O", 0.5416, 0.053, 0.4924], ["O", 0.6415, 0.8007, 0.8168], ["O", 0.518, 0.1464, 0.6325], ["Si", 0.9359, 0.6198, 0.7013], ["O", 0.5567, 0.5758, 0.7433], ["Hf", 0.3542, 0.8142, 0.559], ["O", 0.79, 0.2719, 0.7273], ["Hf", 0.7184, 0.2035, 0.8401], ["Hf", 0.7015, 0.9369, 0.8013], ["Hf", 0.3238, 0.8058, 0.7738], ["O", 0.3773, 0.8661, 0.6159], ["O", 0.4531, 0.2995, 0.9692], ["O", 0.8561, 0.2283, 0.8032], ["O", 0.2495, 0.3968, 0.8874], ["Hf", 0.5369, 0.5866, 0.6802], ["O", 0.0743, 0.965, 0.5355], ["O", 0.4909, 0.7348, 0.5758], ["O", 0.965, 0.4841, 0.5244], ["O", 0.8843, 0.3117, 0.9585], ["O", 0.823, 0.0517, 0.5525], ["O", 0.7833, 0.0531, 0.6896], ["O", 0.5314, 0.5012, 0.8234], ["O", 0.686, 0.3977, 0.9358], ["O", 0.7969, 0.6549, 0.6034], ["O", 0.0079, 0.7488, 0.9497], ["O", 0.4569, 0.7332, 0.7797], ["Hf", 0.7575, 0.9134, 0.5724], ["Hf", 0.0783, 0.2752, 0.7069], ["Hf", 0.5168, 0.7955, 0.6347], ["O", 0.3159, 0.0792, 0.6687], ["Hf", 0.8491, 0.8427, 0.9376], ["O", 0.7186, 0.037, 0.614], ["O", 0.5294, 0.9493, 0.6483], ["Hf", 0.0523, 0.2636, 0.6046], ["O", 0.3617, 0.2847, 0.6599], ["O", 0.9752, 0.16, 0.6942], ["Si", 0.1689, 0.045, 0.5506], ["O", 0.3948, 0.5455, 0.5162], ["O", 0.9739, 0.3911, 0.8404], ["O", 0.6251, 0.1913, 0.8974], ["O", 0.644, 0.1741, 0.9846], ["O", 0.4385, 0.8744, 0.5128], ["O", 0.0701, 0.4179, 0.9281], ["O", 0.4086, 0.6539, 0.6489], ["Si", 0.7926, 0.1254, 0.5897], ["Hf", 0.4108, 0.0278, 0.6105], ["O", 0.0404, 0.1342, 0.9636], ["O", 0.2055, 0.7272, 0.7523], ["O", 0.8903, 0.8627, 0.5964], ["O", 0.1409, 0.9996, 0.7292], ["O", 0.3238, 0.1604, 0.6005], ["O", 0.6719, 0.5248, 0.572], ["Hf", 0.6233, 0.066, 0.6652], ["Hf", 0.2877, 0.0522, 0.7269], ["Si", 0.2854, 0.1886, 0.6442], ["Hf", 0.7583, 0.5214, 0.6296], ["Si", 0.8606, 0.3057, 0.7647], ["Hf", 0.9419, 0.3745, 0.9029], ["O", 0.37, 0.8326, 0.9836], ["O", 0.2214, 0.214, 0.7313], ["O", 0.8851, 0.5586, 0.7398], ["O", 0.8245, 0.7244, 0.895], ["O", 0.0134, 0.3548, 0.66], ["Hf", 0.5955, 0.7398, 0.7561], ["O", 0.1026, 0.5177, 0.7884], ["Si", 0.7844, 0.6079, 0.911], ["O", 0.7223, 0.8715, 0.7455], ["Hf", 0.6484, 0.6801, 0.5702], ["Si", 0.3149, 0.8676, 0.9429], ["O", 0.6569, 0.8225, 0.6055]]}, "definitions": "The barrier for holes is the channel's valence edge less the insulator's, and that for electrons is the insulator's conduction edge less the channel's. By our own rule, the glass's valence edge passes over one filled level for every 20 anions, which in oxides usually puts it 0.2 to 0.7 eV under the highest, and with nitrogen can put it further. Its conduction edge passes over up to as many empty levels that are spread over fewer than ten atoms.", "notes_on_the_results": {"caveats": ["The channel has next to no gap in this calculation, and any that the real one has would lower the barrier for electrons."]}, "run_times": ["r²SCAN and HSE06 on the channel's crystal in our DFT code (8 atoms): 296 s on 16 vCPUs (Intel Xeon).", "melt, quench and vibrations of the glass with PET-MAD, 6 runs (102 atoms): 1,969 to 2,621 s each on 4 vCPUs (AMD EPYC).", "r²SCAN relaxation of the glass in our DFT code, 6 runs (102 atoms): 174 to 953 s each on 16 vCPUs (AMD EPYC, Intel Xeon).", "levels of the glass in our DFT code, once with HSE06 and twice with dielectric-dependent PBE0, 6 runs (102 atoms): 341 to 704 s each on 16 vCPUs (AMD EPYC, Intel Xeon).", "melt and quench of the insulator on the channel with PET-MAD, 10 runs (271 atoms): 884 to 1,641 s each on 16 vCPUs (AMD EPYC, Intel Xeon).", "r²SCAN relaxation of the stack in our DFT code, 10 runs (271 atoms): 520 to 1,598 s each on 16 vCPUs (AMD EPYC, Intel Xeon)."]}